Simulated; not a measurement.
{"formula": "CaCuPdF6", "space_group": "P4_2nm", "property": "band gap", "method": {"name": "HSE06, without phonons or spin–orbit coupling", "program": "dft", "known_error": "In our tests on 44 magnetic insulators of 3d metals, HSE06 missed the measured gap, mostly an edge of absorption, by 0.7 eV on average, and was usually too wide."}, "notes": ["Excitations within a partly filled d shell can absorb light far below this gap.", "The remaining notes are on the crystal's structure and ground state.", "r²SCAN can choose the wrong magnetic order, or give one to a crystal that really has none."], "values": {"band_gap_eV": 3.54, "gap_type": "indirect", "valence_top_at": "R", "conduction_bottom_at": "M", "least_direct_gap_eV": 3.59, "least_direct_gap_at": "R"}, "structure": {"cell": {"a": 4.909, "c": 10.131}, "sites": [["Ca", "2a", 0, 0, 0], ["Cu", "2a", 0, 0, 0.3339], ["Pd", "2a", 0, 0, 0.6705], ["F", "4c", 0.1837, 0.1837, 0.4971], ["F", "4c", 0.1936, 0.1936, 0.1778], ["F", "4c", 0.2228, 0.2228, 0.8312]], "relaxed_in": "r²SCAN", "starting_structure": "a calculated one from the Alexandria database"}, "ground_state": {"method": "r²SCAN", "program": "dft", "energy_above_hull_meV_per_atom": 73, "band_gap_eV": 0.83, "magnetic_order": "antiferromagnetic"}, "run_times": {"this_property": ["HSE06 single point with band energies (18 atoms, 36 k-points, bands at 5 k-points, spin-polarised): 67 s on 16 vCPUs (AMD EPYC)."]}}